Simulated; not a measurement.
{"formula": "CuMg2F6", "space_group": "P4_2/mnm", "property": "orbital make-up of the electronic states", "method": {"name": "r²SCAN+U (U = 3 eV on Cu), with Löwdin's projections of the states", "program": "our DFT code", "known_error": "In our tests on eleven compounds of Cr to Ni, VASP's U, which acts on other orbitals than our DFT code's, gave the d states 1 to 9 points more of the valence edge, in one made the lowest empty state another band's, and moved the d states' centre up by up to 0.4 eV and the anion's p down by up to 0.6 in the five where those were compared, while another choice of orbitals often changes a share by 10 to 60% of itself."}, "notes": ["Our DFT code projects the states on free atoms' orbitals, made orthogonal by Löwdin's method, and our own script averages over energy, so counts and shares are approximate.", "A shell's centre is the mean energy of the middle 80% of its filled states, over all its element's atoms, and its marks are the means around their 10% and 90% points. Its count includes its share of the bonds, so a formally empty shell has one too.", "What a shell has below the lowest energy that is counted, as in the 2s bands of N, O and F, is left out, so its count can be short.", "Energies are from the valence-band top, and states are counted down to −12 eV. A shell may have gaps between its marks, so its centre is a mean and needn't be a level. Weight in a distant band can pull a mark far out, and the centre too.", "The U lowers the filled states of the shell that it acts on and raises the empty ones, so these figures depend on its size.", "The shares of the highest filled and the lowest empty state are means over any states that are degenerate with them. Those within 0.3 eV can differ, since a flatter band nearby can outweigh that state.", "The rest of the states lies in shells that aren't named, such as most elements' outer s, or in no orbital, as between the atoms. Most metals' empty p shells aren't projected on, so their neighbours' counts and shares take in part of that weight.", "The remaining notes are on the crystal's structure and ground state.", "In our tests on five chlorides and bromides, the gap in r²SCAN with a U was up to 1.5 eV too narrow. We have tested no fluoride, whose gap may be several eV too narrow.", "r²SCAN+U can choose the wrong magnetic order, or give one to a crystal that really has none."], "caution": "The crystal's structure or ground state is in some doubt; see the notes after the results.", "structure": {"cell": {"a": 4.586, "c": 9.368}, "sites": [["Cu", "2a", 0, 0, 0], ["Mg", "4e", 0, 0, 0.3319], ["F", "4f", 0.2987, 0.2987, 0], ["F", "8j", 0.2996, 0.2996, 0.3284]], "relaxed_in": "r²SCAN+U (U = 3 eV on Cu)", "starting_structure": "a calculated one from the Alexandria database"}, "values": {"filled_shells": {"Cu 3d": {"electrons_per_atom": 9.1, "centre_eV": -2.96, "lower_mark_eV": -5.2, "upper_mark_eV": -0.8}, "F 2p": {"electrons_per_atom": 5.8, "centre_eV": -3.02, "lower_mark_eV": -4.8, "upper_mark_eV": -1.6}}, "shares_within_0.3_eV_of_the_valence_band_top_percent": {"Cu 3d": 56, "F 2p": 42, "the rest": 2}, "shares_within_0.3_eV_of_the_conduction_band_bottom_percent": {"Cu 3d": 82, "F 2p": 15, "the rest": 3}, "shares_of_the_highest_filled_state_percent": {"Cu 3d": 56, "F 2p": 43, "the rest": 2}, "shares_of_the_lowest_empty_state_percent": {"Cu 3d": 82, "F 2p": 15, "the rest": 3}}, "ground_state": {"method": "r²SCAN+U", "program": "our DFT code", "energy_above_hull_meV_per_atom": 16, "magnetic_order": "antiferromagnetic"}, "notes_on_the_results": {"notes": ["The remaining notes are on the crystal's structure and ground state.", "The electrons with a U may settle in several states, and this is the lowest that a search found in this cell."]}, "run_times": {"this_property": ["Our DFT code, r²SCAN+U single point with density of states (36 atoms, 54 k-points, 432-point k-mesh for the density of states, spin-polarised): 2.7 min on 16 vCPUs (AMD EPYC)."]}}